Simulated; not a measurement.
{"material": "amorphous Fe₇₄B₁₅Nb₁₁", "nominal_atomic_percent": {"B": 15.0, "Fe": 74.0, "Nb": 11.0}, "how_its_cells_were_made": "The learned potential PET-OMat-S 1.0 cooled 4 melts of about 100 atoms (starting temperature 3000 to 3900 K) at 82 to 110 K/ps, with its pressure corrected to DFT's, to 45% of their starting temperature, and then to 300 K in a few ps. VASP, in r²SCAN at one k-point, with collinear spin from a ferromagnetic start, then relaxed each glass's atoms and volume at 0 K. So fast a quench leaves more disorder than a real glass has, and the composition may really crystallise or unmix.", "cell": "Number 1 of 4. One cell's values scatter about the glass's.", "atoms_in_the_cell": {"B": 15, "Fe": 74, "Nb": 11}, "structure": {"method": "A learned potential's quench, relaxed in r²SCAN by VASP.", "cubic_cell_side_angstrom": 10.51, "positions_angstrom": {"B": [[3.4, 5.12, 0.81], [9.6, 6.48, 8.86], [9.15, 0.57, 1.02], [6.46, 5.91, 8.52], [1.76, 1.14, 0.45], [2.72, 8.97, 5.03], [3.52, 8.33, 3.49], [5.24, 6.31, 5.25], [7.83, 3.22, 9.33], [0.91, 3.89, 10.1], [3.64, 3.83, 2.19], [7.65, 1.43, 4.97], [8.78, 8.23, 6.01], [3.79, 2.85, 5.45], [2.52, 1.9, 4.64]], "Fe": [[4.9, 9.51, 2.37], [9.48, 9.07, 1.92], [9.13, 4.25, 2.41], [9.86, 2.93, 8.78], [2.49, 3.99, 4.16], [10.08, 6.64, 6.86], [2.92, 8.14, 6.99], [6.51, 4.98, 6.37], [3.26, 0.05, 3.71], [1.09, 0.46, 4.69], [9.76, 1.75, 5.65], [0.09, 2.35, 0.87], [7.72, 6.95, 7.35], [5.95, 7.76, 0.87], [8.68, 0.96, 9.45], [6.97, 0.52, 1.32], [7.88, 9.26, 0.11], [2.86, 10.13, 1.09], [1.19, 4.32, 1.89], [9.65, 4.99, 0.09], [10.01, 4.03, 6.46], [4.85, 8.84, 5.15], [0.26, 0.59, 7.59], [0.12, 6.56, 2.0], [8.62, 5.62, 5.43], [8.38, 4.89, 8.21], [4.34, 2.19, 3.63], [8.39, 3.39, 4.55], [5.98, 2.9, 5.17], [5.86, 0.56, 6.02], [2.1, 9.87, 8.79], [2.59, 3.08, 0.43], [4.67, 4.67, 4.01], [4.57, 9.65, 7.77], [4.53, 1.35, 1.45], [6.25, 0.54, 3.66], [0.51, 4.99, 8.43], [1.43, 2.03, 9.1], [0.34, 2.78, 3.74], [1.85, 5.76, 6.63], [3.17, 6.79, 4.97], [9.44, 7.53, 4.06], [2.8, 5.97, 2.75], [4.76, 2.37, 7.22], [1.61, 5.94, 0.13], [4.93, 6.09, 9.93], [7.16, 8.9, 2.83], [7.8, 6.79, 9.84], [1.42, 8.39, 0.59], [8.79, 1.56, 2.87], [9.86, 7.62, 0.04], [6.28, 1.99, 9.99], [7.07, 7.41, 4.89], [7.02, 4.68, 0.11], [2.25, 1.97, 2.48], [1.13, 7.44, 8.67], [6.79, 8.99, 6.65], [4.03, 4.69, 6.32], [4.87, 6.76, 7.34], [5.01, 9.84, 10.38], [3.58, 7.65, 1.35], [8.35, 2.64, 0.7], [2.96, 0.29, 6.33], [4.81, 3.62, 0.28], [6.17, 8.18, 8.91], [0.57, 0.32, 2.2], [5.8, 3.97, 8.54], [5.21, 5.46, 1.78], [3.46, 7.91, 9.43], [8.46, 0.1, 6.74], [6.63, 0.11, 8.51], [5.24, 7.18, 3.33], [6.92, 5.24, 3.8], [0.15, 10.3, 10.26]], "Nb": [[0.6, 8.82, 6.1], [1.23, 8.53, 3.3], [6.45, 3.09, 2.38], [8.94, 9.96, 4.4], [1.71, 2.84, 6.64], [0.54, 5.56, 4.35], [7.61, 2.47, 7.15], [9.14, 8.88, 8.38], [7.99, 6.62, 1.93], [3.06, 4.61, 8.82], [3.83, 1.42, 9.3]]}}, "density": {"method": "The volume that VASP's r²SCAN gave after the learned potential's quench.", "known_error": "Against 31 measured amorphous metals it was 3% high on average, and its root-mean-square error in a change was 9%.", "g_per_cm3": 7.6}}